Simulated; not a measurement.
{"material": "amorphous Hf₅₄Si₃₆Al₁₀ oxide", "nominal_atomic_percent": {"Al": 3.39, "Hf": 18.31, "O": 66.1, "Si": 12.2}, "how_its_cells_were_made": "The learned potential PET-MAD-S 1.6 cooled 6 melts of about 100 atoms (starting temperature 4100 to 4500 K) at 91 to 99 K/ps, with its pressure corrected to DFT's, to 45% of their starting temperature, and then to 300 K in a few ps. VASP, in r²SCAN+rVV10 without spin, then relaxed each glass's atoms and volume at 0 K. Springs kept the hot anions from pairing. So fast a quench leaves more disorder than a real glass has, and the composition may really crystallise or unmix.", "cell": "Number 4 of 6. One cell's values scatter about the glass's.", "atoms_in_the_cell": {"Al": 4, "Hf": 18, "O": 66, "Si": 12}, "structure": {"method": "A learned potential's quench, last relaxed in r²SCAN+rVV10 by our DFT code.", "cubic_cell_side_angstrom": 10.985, "positions_angstrom": {"Al": [[5.88, 2.44, 9.55], [5.78, 8.3, 2.04], [10.77, 9.31, 1.34], [0.53, 9.4, 8.06]], "Hf": [[4.48, 2.68, 1.28], [6.14, 5.43, 0.62], [5.28, 5.4, 3.89], [1.34, 0.49, 10.67], [8.44, 7.09, 2.48], [0.41, 3.32, 6.77], [3.98, 3.61, 6.62], [2.18, 10.8, 2.81], [10.29, 6.84, 7.18], [0.66, 6.7, 10.24], [7.02, 0.0, 2.38], [4.25, 7.6, 9.9], [2.38, 0.97, 7.49], [1.52, 3.16, 3.62], [5.07, 1.58, 4.52], [3.18, 4.55, 9.38], [2.06, 6.03, 5.52], [10.15, 1.03, 4.98]], "O": [[0.64, 1.21, 6.56], [4.88, 8.42, 3.56], [10.27, 3.29, 8.38], [2.76, 0.83, 9.39], [1.46, 9.78, 1.1], [0.11, 7.57, 5.41], [7.2, 2.04, 8.53], [0.93, 4.74, 9.82], [6.24, 10.63, 4.28], [0.39, 2.21, 10.58], [7.93, 8.55, 9.22], [10.05, 8.26, 0.07], [6.29, 1.55, 6.09], [6.05, 3.47, 10.98], [7.44, 8.3, 6.57], [4.97, 5.64, 9.86], [8.01, 0.93, 0.92], [5.85, 1.67, 2.62], [9.99, 5.49, 2.08], [1.06, 6.74, 1.24], [3.33, 2.42, 3.11], [1.22, 4.08, 1.87], [4.92, 4.56, 2.0], [9.76, 2.75, 1.96], [5.22, 1.12, 10.65], [7.51, 8.92, 2.19], [10.75, 3.02, 4.84], [2.19, 3.8, 5.43], [7.75, 4.62, 1.77], [4.29, 8.18, 8.05], [5.12, 3.63, 4.9], [2.62, 6.56, 10.0], [3.28, 5.34, 7.26], [2.15, 3.03, 7.89], [4.68, 3.25, 8.48], [0.93, 5.57, 3.84], [3.65, 1.59, 6.11], [6.45, 6.6, 2.58], [10.28, 10.04, 5.01], [0.36, 10.51, 9.33], [9.81, 8.99, 7.5], [9.71, 6.56, 9.27], [4.54, 9.67, 6.04], [7.6, 10.66, 7.62], [0.9, 1.15, 3.48], [7.9, 6.78, 0.27], [8.88, 0.72, 3.28], [3.23, 0.62, 1.09], [10.44, 0.1, 1.23], [5.24, 7.42, 0.65], [2.73, 7.79, 5.91], [9.58, 4.17, 10.8], [5.41, 10.1, 1.4], [6.18, 6.17, 5.51], [3.24, 3.4, 10.92], [8.86, 1.54, 6.34], [3.9, 9.56, 10.39], [3.83, 10.85, 3.93], [0.84, 7.73, 8.47], [8.59, 6.0, 6.75], [8.39, 7.06, 4.4], [3.51, 5.86, 4.18], [10.23, 8.43, 2.84], [2.17, 9.85, 7.31], [1.47, 9.26, 3.79], [0.52, 5.36, 6.83]], "Si": [[9.36, 1.19, 1.75], [7.47, 1.25, 7.16], [0.69, 5.56, 2.26], [8.18, 9.19, 7.7], [7.58, 6.85, 5.81], [4.9, 9.71, 4.48], [4.44, 10.79, 0.24], [10.77, 3.52, 9.88], [3.44, 8.81, 6.87], [9.22, 4.16, 1.38], [8.79, 7.57, 10.18], [0.02, 8.78, 4.32]]}}, "density": {"method": "The volume that VASP's r²SCAN+rVV10 gave after the learned potential's quench.", "known_error": "It was 4% from the measured density (root mean square) in 45 oxide glasses and dense films.", "g_per_cm3": 5.9}, "thermal_conductivity": {"method": "Calculated by the harmonic theory of Allen and Feldman, in r²SCAN+rVV10 without spin, by our plane-wave PAW DFT code. That relaxed the cell's atoms again at its volume, to 0.003 eV/Å, and found its force constants by perturbation theory, at 500 eV and Γ. They were interpolated to 4×4×4 wavevectors, with the long-ranged forces of the Born charges. A mode's diffusivity sums its couplings to the others by the heat flux, and we gave that sum's delta function a Gaussian's standard deviation of 1.3 meV, which is four spacings of the lower half of the modes. The modes have Bose–Einstein statistics, and the structure is frozen at every temperature. Anharmonicity, the long free paths of sound waves, any electrons' heat and a film's interfaces are left out.", "known_error": "It usually reads low, and it failed its check on films. For about 55 bulk oxide glasses at room temperature, it gave a median 0.8 of the measured value, and 0.65 to 1.1 for eight in ten. About a quarter of those were measured as diffusivities, which we multiplied by our own heat capacities. For 19 oxide and nitride films the median was 0.8 too, but that range was 0.5 to 1.6, and it predicted the changes between one laboratory's films no better than assuming none. In–Zn and In–Ga–Zn oxides read 0.45 to 0.75, and no oxide of Hf or Zr could be checked. Other temperatures are nearly unchecked, and the cold values can be much lower still, as Si₃N₄'s was at 100 K.", "at_300_k_w_per_m_k": 0.64, "along_x_y_and_z_at_300_k_w_per_m_k": [0.564, 0.649, 0.706], "by_temperature_w_per_m_k": {"100 K": 0.325, "150 K": 0.442, "200 K": 0.528, "250 K": 0.592, "300 K": 0.64, "400 K": 0.703, "500 K": 0.741, "600 K": 0.765}}, "dielectric_response": {"method": "Perturbation theory in r²SCAN+rVV10 by our DFT code, on a shifted 2×2×2 mesh, with the ions' part from the harmonic modes at Γ. One soft mode can dominate that part in a cell.", "known_error": "These weren't themselves checked against measurements. In 356 oxide cells both constants were a median 2% above those of a method in VASP, whose static constant erred by about 25% against measured oxides. That one was 1.6 to 1.8 times too high for five of nine films with much La or Zr, and only 0.4 to 0.6 of the four highest measured constants, those of Nb₂O₅, SrTa₂O₆, LaLuO₃ and a bismuth borate.", "electronic_dielectric_constant": 3.23, "static_dielectric_constant": 10.6, "mean_born_charges_e": {"Al": 2.9, "Hf": 4.62, "O": -2.07, "Si": 3.51}}, "run_times": ["r²SCAN+rVV10 relaxation, perturbation theory with a field and Allen–Feldman sums in our DFT code (100 atoms): 631 s on 16 vCPUs (AMD EPYC)."]}